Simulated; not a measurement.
{"formula": "Sc8MgZr2", "space_group": "C2/m", "property": "magnetic moments under pressure", "method": {"name": "r²SCAN, from cells of slightly less and more volume with the shape and atoms relaxed, at 0 K", "program": "dft", "known_error": "In our tests of r²SCAN on three strongly magnetic metals, the net moment's fall with pressure was within 12% of the measured one in two of them, but three times too small in YFe₂, and in 29 crystals whose d ln m/d ln V was 1 or more, another meta-GGA found no magnetic order in half, and typically differed by a factor of two in the rest."}, "notes": ["The remaining notes are on the crystal's structure and ground state.", "r²SCAN can give a metal moments that are too large, or that the real one lacks, and can choose the wrong order."], "caution": "The crystal's structure or ground state is in some doubt; see the notes after the results.", "structure": {"cell": {"a": 16.822, "b": 4.525, "c": 7.339, "beta": 105.39}, "sites": [["Sc", "4i", 0.0957, 0, 0.4539], ["Sc", "4i", 0.1842, 0, 0.9098], ["Sc", "4i", 0.3581, 0, 0.8098], ["Sc", "4i", 0.4535, 0, 0.2801], ["Mg", "2a", 0, 0, 0], ["Zr", "4i", 0.2757, 0, 0.371]], "relaxed_in": "r²SCAN", "starting_structure": "a calculated one from the Alexandria database"}, "values": {"log_moment_slope_with_log_volume": 1.7, "hydrostatic_bulk_modulus_GPa": 56.9}, "ground_state": {"method": "r²SCAN", "program": "dft", "energy_above_hull_meV_per_atom": 58, "magnetic_order": "antiferromagnetic"}, "notes_on_the_results": {"notes": ["With 2% less and more volume (steps of 0.02 in ln V), and the shape and atoms relaxed, in the same magnetic order, the pressure changes by +1.17 and −1.11 GPa, which is a bulk modulus of 56.9 GPa. Each 1% of volume changes a by 0.32%, b by 0.36% and c by 0.32%, and the angles too.", "The integral of the spin density's size, which is 0.38 μB per atom, changes by −3.75% when squeezed and by +3.03% when stretched, so d ln m/d ln V is 1.70.", "The remaining notes are on the crystal's structure and ground state.", "In its magnetic order, a distortion shifts atoms by up to 0.01 Å, which is averaged out in the structure that is given."]}, "run_times": {"this_property": ["r²SCAN relaxation in a fixed cell, 11 runs (22 atoms, 180 k-points, spin-polarised): from 2.5 min (2 steps) to 15 min (4 steps) on 16 vCPUs, summing to 72 min."]}}